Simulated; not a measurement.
{"formula": "CuMn3Cr8S16", "space_group": "R3m", "property": "relaxed structure and formation energy", "method": {"name": "r²SCAN", "program": "dft", "known_error": "On magnetic metals in our tests, it missed measured formation enthalpies by 0.08 eV per atom and volumes by 2% on average. Its competing phases and elements may have used one too. Put on one zero, their energies agreed within 0.13 meV per atom in nine of ten, but about one magnetic run in fifty ended in another state."}, "notes": ["A learned potential took the relaxation's first steps, and DFT finished it. No distortion of lower symmetry was looked for, except any that an order of spins or orbitals brings, so the crystal may be unstable against one.", "The hull is built from a list of measured and predicted phases of these elements, in the same method. Most of those were relaxed by a learned potential and then loosely by DFT, which in a few left the potential's cell as it was.", "In our tests the cohesive energies of 22 transition metals missed by 0.4 eV per atom on average, and a compound carries its elements' errors in proportion.", "The states at the Fermi level are averaged over about 0.1 eV.", "A label such as Mn1 counts that element's sites, in the structure's order.", "Our list of phases has no other structure of this formula, so none was compared.", "The relaxed crystal is itself among the listed phases, one from the Materials Project.", "Without a U, r²SCAN can turn an insulating sulfide or selenide with moments into a metal, as r²SCAN did GaV₄S₈ in our tests, though most such metals had no gap in HSE06 either.", "r²SCAN can give a metal moments that are too large, or that the real one lacks, and can choose the wrong order."], "caution": "Some of these results are doubtful; see the notes after them.", "values": {"formation_energy_eV_per_atom": -1.049, "energy_above_hull_meV_per_atom": 5, "cohesive_energy_eV_per_atom": 4.22, "band_gap_eV": 0.0, "states_at_fermi_level_per_eV_per_atom": 0.24, "unenhanced_sommerfeld_coefficient_mJ_per_K2_per_mol_of_atoms": 0.57, "density_g_per_cm3": 3.78, "volume_Å3_per_atom": 18.15, "magnetic_order": "ferromagnetic", "kind_of_order_is_decided_in_this_method": false, "net_moment_μB_per_formula_unit": 38.0, "dimensions_of_bonding": 3, "is_polar": true, "nearest_neighbours_Å": {"Cu–S": 2.3, "Mn–S": 2.35, "Cr–S": 2.4}, "neighbours": {"Cu": "4 S (1 at 2.30 and 3 at 2.31 Å) [CuS₄ tetrahedron]", "Mn1, Mn2 and Mn3": "4 S at 2.35 to 2.38 Å [MnS₄ tetrahedron]", "Cr1, Cr2, Cr3 and Cr4": "6 S at 2.40 to 2.44 Å [CrS₆ octahedron, angles 84 to 96°]", "S1, S2, S3, S5, S6 and S8": "1 Mn at 2.35 to 2.38 Å and 3 Cr at 2.41 to 2.44 Å", "S4 and S7": "1 Cu at 2.30 to 2.31 Å and 3 Cr at 2.40 to 2.41 Å"}, "shortest_distances_of_other_pairs_Å": {"Cr–Cr": 3.45}, "lowest_mixture_of_other_formulas": [{"formula": "MnCr2S4", "space_group": "Fd-3m", "share_of_atoms": 0.75, "formation_energy_eV_per_atom": -1.108, "structure_is_from": "the Materials Project"}, {"formula": "CuCr2S4", "space_group": "Fd-3m", "share_of_atoms": 0.25, "formation_energy_eV_per_atom": -0.89, "structure_is_from": "the Materials Project"}], "energy_above_that_mixture_meV_per_atom": 5}, "structure": {"cell": {"a": 7.116, "c": 34.762}, "sites": [["Cu", "3a", 0, 0, 0.0001], ["Mn", "3a", 0, 0, 0.1248], ["Mn", "3a", 0, 0, 0.4997], ["Mn", "3a", 0, 0, 0.6247], ["Cr", "3a", 0, 0, 0.3141], ["Cr", "3a", 0, 0, 0.8121], ["Cr", "9b", 0.1655, 0.8345, 0.3943], ["Cr", "9b", 0.1654, 0.8346, 0.8969], ["S", "3a", 0, 0, 0.1933], ["S", "3a", 0, 0, 0.4314], ["S", "3a", 0, 0, 0.6922], ["S", "3a", 0, 0, 0.9339], ["S", "9b", 0.1524, 0.8476, 0.7685], ["S", "9b", 0.1523, 0.8477, 0.2696], ["S", "9b", 0.1768, 0.8232, 0.0219], ["S", "9b", 0.1811, 0.8189, 0.5229]], "relaxed_in": "r²SCAN", "before_relaxation": {"source": "a calculated one from the Materials Project", "space_group": "R3m", "cell": {"a": 7.123, "c": 34.733}, "sites": [["Cu", "3a", 0, 0, 0], ["Mn", "3a", 0, 0, 0.1249], ["Mn", "3a", 0, 0, 0.5001], ["Mn", "3a", 0, 0, 0.6247], ["Cr", "3a", 0, 0, 0.3138], ["Cr", "3a", 0, 0, 0.8123], ["Cr", "9b", 0.1647, 0.8353, 0.3945], ["Cr", "9b", 0.1651, 0.8349, 0.8965], ["S", "3a", 0, 0, 0.1933], ["S", "3a", 0, 0, 0.4325], ["S", "3a", 0, 0, 0.6922], ["S", "3a", 0, 0, 0.9329], ["S", "9b", 0.1522, 0.8478, 0.7687], ["S", "9b", 0.1533, 0.8467, 0.2692], ["S", "9b", 0.178, 0.822, 0.0222], ["S", "9b", 0.1802, 0.8198, 0.5223]]}}, "notes_on_the_results": {"notes": ["Through its 4 S, Cu shares corners with 12 Cr. Through its 4 S, each Mn shares corners with 12 Cr. Through its 6 S, each Cr shares edges with 6 Cr, and corners with 0 to 3 Cu and 3 to 6 Mn.", "The formation energy is relative to fcc Cu, antiferromagnetic δ-Mn (lower in r²SCAN than its usual form), antiferromagnetic bcc Cr and orthorhombic S₈.", "The magnetic order is undecided, since the lowest states are too close to rank with confidence.", "The Mn ions lie on a symmetry axis and, by a rough count from the net moment, may have their d level partly filled, and no run started from a Jahn–Teller distortion that alternates from ion to ion. So r²SCAN could have missed a gap that needs such a distortion, or an order of the orbitals or charges.", "Its Fermi level lies about 0.2 eV below a gap of about 1.0 eV, with 1 hole between them for every 28 atoms."]}, "run_times": {"relaxation_and_ground_state": ["The learned potential PET-OMat, first guess at the structure, which DFT may not use (28 atoms): 9 s on 4 vCPUs (AMD EPYC).", "r²SCAN single point (28 atoms, 25 k-points, spin-polarised): 51 s on 4 vCPUs (AMD EPYC).", "r²SCAN single point, 67 runs (spin-polarised): from 21 s to 99 s (both of those: 28 atoms, 108 k-points, light settings) on 16 vCPUs (AMD EPYC), summing to 48 min.", "r²SCAN relaxation, 3 runs (spin-polarised, 5 steps): from 54 s (28 atoms, 108 k-points) to 2.1 min (56 atoms, 49 k-points) on 16 vCPUs (AMD EPYC), summing to 4.0 min.", "r²SCAN single point with band energies, 2 runs (28 atoms, 196 k-points, spin-polarised): 94 s (bands at 14 k-points) and 2.4 min (bands at 68 k-points) on 16 vCPUs (AMD EPYC).", "Together these used 15 vCPU-hours."]}}